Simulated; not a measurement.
{"formula": "CeNF", "space_group": "P4/nmm", "property": "effective masses", "method": {"name": "r²SCAN without spin–orbit coupling or phonons, as the bare bands' conductivity masses, averaged over each edge's carriers at 300 K", "program": "The DFT code and BoltzTraP2 26.3.1"}, "notes": ["A carrier's mass is the harmonic mean over directions.", "The distance to the next band is the least at one k-point, among the states within 0.1 eV of the edge.", "Coordinates of k are in the reciprocal axes of the conventional cell.", "The remaining notes are on the crystal's structure and ground state.", "The gap in r²SCAN is typically 20 to 30% too narrow, by our tests."], "caution": "Some of these results are doubtful; see the notes after them.", "structure": {"origin_choice": 2, "cell": {"a": 3.922, "c": 5.708}, "sites": [["Ce", "2c", 0.25, 0.25, 0.206], ["N", "2a", 0.75, 0.25, 0], ["F", "2b", 0.75, 0.25, 0.5]], "relaxed_in": "r²SCAN", "starting_structure": "a calculated one, made by putting other elements into a structure from the Materials Project or the Crystallography Open Database and relaxing it with the learned potential PET-OMat"}, "values": {"electron_mass_mₑ": 15, "electron_masses_by_direction_mₑ": {"in the ab plane": 15, "along c": 15}, "electron_density_of_states_mass_mₑ": 39, "effective_density_of_conduction_states_at_300_K_per_cm3": 6.2e+21, "conduction_bottom_at": "near k = (0.42, 0.03, 0.5)", "distance_to_the_next_conduction_band_eV": 0.0, "hole_mass_mₑ": 1.7, "hole_masses_by_direction_mₑ": {"in the ab plane": 1.2, "along c": 14}, "hole_density_of_states_mass_mₑ": 6.0, "effective_density_of_valence_states_at_300_K_per_cm3": 3.7e+20, "valence_top_at": "near k = (0.29, 0.29, 0.5)", "distance_to_the_next_valence_band_eV": 0.81}, "ground_state": {"method": "r²SCAN", "program": "dft", "energy_above_hull_meV_per_atom": 0, "magnetic_order": "none"}, "notes_on_the_results": {"notes": ["HSE06 puts the conduction bottom at R, so the electrons' masses may differ from these.", "The gap of these bands, 1.40 eV, is well under HSE06's with spin–orbit coupling, 2.39, so their edges may be other states than the real ones, or have other shapes.", "The conduction band may be cerium's 4f, which r²SCAN misplaces."], "on_the_method": {"known_error": "We have no test on bands as narrow as its electrons', whose masses depend strongly on the functional, and whose real carriers often hop as small polarons."}}, "run_times": {"this_property": ["r²SCAN single point with band energies, 6 runs (6 atoms, 96 k-points): from 5 s (bands at 1 k-point) to 15 s (bands at 275 k-points) on 4 vCPUs, summing to 60 s.", "BoltzTraP2, band interpolation and Boltzmann transport (6 atoms, 14 bands, 571 irreducible k-points): 19 s on 4 vCPUs (AMD EPYC).", "Together these used 5.3 vCPU-minutes."]}}